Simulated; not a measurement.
{"formula": "CsLiN2H4S2O6", "space_group": "P-1", "property": "Seebeck coefficient against doping and temperature", "of": {"carriers": "electrons"}, "method": {"name": "Boltzmann equation at a constant relaxation time, on HSE06's bands with spin–orbit coupling, as our own script fitted them to its levels and r²SCAN's", "program": "The DFT code and BoltzTraP2 26.3.1", "known_error": "In our only tests with gaps over 1 eV in r²SCAN, on three oxides and TiCoSb, whose gaps reach 2.2 eV, it fell short of all 14 measured coefficients, typically by a third. Our checks add no k-points between the lines that a note describes, so a value can occasionally be off by several times what they show, above all where many bands cross near an edge, as in a supercell."}, "notes": ["Each mass is that of one parabolic band with as many electrons and the same conductivity or Seebeck coefficient.", "The values without an axis are for grains of all orientations side by side. In so low a symmetry the axes are the conductivity's principal ones, which are found anew at each doping and temperature.", "While one sign of carrier conducts, the coefficient depends on how the relaxation time changes with energy, and not on its length. The second set of values has scattering in proportion to the density of states, which in doped crystals missed measurements by more, nearly always falling short, and sometimes had the wrong sign.", "The highest power factor is sought among the dopings of 10¹⁷ to 10²¹ per cm³ that give the coefficient the carriers' own sign, and leave the Fermi level within 0.5 eV of the gap.", "Doping only moves the Fermi level in the static crystal's bands, which is crude at 10²¹ per cm³. Phonon drag and polarons are left out, and whether the crystal can be so doped or so heated isn't calculated.", "The remaining notes are on the crystal's structure and ground state.", "The gap in r²SCAN is typically 20 to 30% too narrow, by our tests."], "caution": "Some of these results are doubtful; see the notes after them.", "structure": {"cell": {"a": 5.524, "b": 7.889, "c": 9.917, "alpha": 75.34, "beta": 76.34, "gamma": 87.4}, "sites": [["Cs", "2i", 0.1919, 0.2514, 0.0885], ["Li", "2i", 0.3537, 0.1123, 0.7092], ["N", "2i", 0.1352, 0.605, 0.3489], ["N", "2i", 0.1507, 0.8444, 0.5512], ["H", "2i", 0.0224, 0.4655, 0.6391], ["H", "2i", 0.1099, 0.7731, 0.4857], ["H", "2i", 0.1926, 0.9708, 0.4945], ["H", "2i", 0.2827, 0.5244, 0.3606], ["S", "2i", 0.1976, 0.7429, 0.1882], ["S", "2i", 0.3941, 0.7595, 0.6127], ["O", "2i", 0.0237, 0.1481, 0.8138], ["O", "2i", 0.2439, 0.6482, 0.0764], ["O", "2i", 0.3234, 0.5784, 0.6866], ["O", "2i", 0.3858, 0.2271, 0.507], ["O", "2i", 0.4173, 0.8417, 0.1849], ["O", "2i", 0.4265, 0.867, 0.708]], "relaxed_in": "r²SCAN", "starting_structure": "a measured one from the Crystallography Open Database"}, "values": {"net_doping_per_cm3": [1e+18, 1e+19, 1e+20, 1e+21], "seebeck_coefficient_microvolt_per_K": {"300 K": [-410, -219, -72, null], "600 K": [-500, -304, -129, null], "900 K": [-553, -356, -171, null]}, "seebeck_coefficient_with_scattering_by_density_of_states_microvolt_per_K": {"300 K": [-366, -178, -47, null], "600 K": [-453, -259, -92, null], "900 K": [-504, -308, -128, null]}, "seebeck_coefficient_by_axis_microvolt_per_K": {"best conducting": {"300 K": [-410, -219, -71, null], "600 K": [-500, -304, -129, null], "900 K": [-553, -356, -171, null]}, "second": {"300 K": [-410, -219, -72, null], "600 K": [-500, -304, -129, null], "900 K": [-554, -357, -172, null]}, "third": {"300 K": [-410, -219, -71, null], "600 K": [-500, -304, -129, null], "900 K": [-553, -356, -170, null]}}, "conductivity_over_relaxation_time_1e18_per_ohm_m_s": {"300 K": [0.053, 0.53, 5.1, null], "600 K": [0.052, 0.52, 5.0, null], "900 K": [0.05, 0.5, 4.9, null]}, "conductivity_over_relaxation_time_by_axis_1e18_per_ohm_m_s": {"best conducting": {"300 K": [0.055, 0.55, 5.3, null], "600 K": [0.054, 0.53, 5.2, null], "900 K": [0.052, 0.52, 5.1, null]}, "second": {"300 K": [0.053, 0.53, 5.1, null], "600 K": [0.051, 0.51, 5.0, null], "900 K": [0.05, 0.5, 4.9, null]}, "third": {"300 K": [0.051, 0.51, 4.9, null], "600 K": [0.05, 0.5, 4.9, null], "900 K": [0.049, 0.49, 4.7, null]}}, "fermi_level_above_the_conduction_band_bottom_eV": {"300 K": [-0.06, 0.01, 0.14, null], "600 K": [-0.17, -0.05, 0.13, null], "900 K": [-0.3, -0.12, 0.1, null]}, "conductivity_mass_in_electron_masses": {"300 K": [0.53, 0.53, 0.55, null], "600 K": [0.55, 0.55, 0.56, null], "900 K": [0.56, 0.56, 0.58, null]}, "seebeck_mass_in_electron_masses": {"300 K": [0.52, 0.52, 0.53, null], "600 K": [0.53, 0.53, 0.53, null], "900 K": [0.53, 0.53, 0.53, null]}, "highest_power_factor_over_relaxation_time_1e10_W_per_m_K2_s": {"300 K": 3.0, "600 K": 8.3, "900 K": 15}, "doping_at_that_power_factor_per_cm3": {"300 K": 3e+19, "600 K": 9e+19, "900 K": 2e+20}, "seebeck_coefficient_at_that_power_factor_microvolt_per_K": {"300 K": -130, "600 K": -134, "900 K": -139}, "gap_of_these_bands_eV": 7.27}, "ground_state": {"method": "r²SCAN", "program": "dft", "energy_above_hull_meV_per_atom": 73, "magnetic_order": "none"}, "notes_on_the_results": {"notes": ["The bands are r²SCAN's, corrected by a fit to HSE06's own levels at 37 k-points. Near the edges the fit misses a point that is left out of it by about 7 meV, on average.", "The bands have a gap of 7.27 eV, against a gap of 6.18 eV in r²SCAN with spin–orbit coupling.", "Within 0.3 eV of their bottom, the conduction bands have minima at Γ (one valley).", "The sums count the calculated bands' states within 1.2 eV of the band edges, with BoltzTraP2's limit on the Fermi function's argument (fd._FD_XMAX) set to 60. For the second set, our script finds the mean squared velocity at each energy in bins of 0.005 meV, on up to eight randomly shifted k-meshes.", "BoltzTraP2 interpolated the bands from 556 k-points that symmetry leaves distinct, and misses further points near the edges by about 1 meV. The crystal's lattice planes lie up to 9.3 Å apart, so each k-point near a band edge was put on a line of 12 across the zone, at right angles to those planes. As a check, the sums were repeated with lines of half as many, and with a Fourier series that is smoother from one line to the next, each time with other random shifts. That changes the given tables of Seebeck coefficients and conductivities by 1% or less, with a coefficient's size taken as at least 86 μV/K and at most 500.", "A null Seebeck coefficient at one doping is where the Fermi level would lie over 0.5 eV beyond the gap, which wasn't calculated."]}, "run_times": {"this_property": ["r²SCAN+SOC single point with band energies, 6 runs (32 atoms, 24 k-points): from 24 s (bands at 43 k-points) to 2.2 min (bands at 54 k-points) on 16 vCPUs, summing to 5.4 min.", "Gaussian-process model of a hybrid's correction to the bands, 3 runs: 1 to 2 s each on 4 vCPUs (AMD EPYC), summing to 5 s.", "HSE06+SOC single point with band energies, 3 runs (32 atoms, 12 k-points, light settings): from 1.8 min (bands at 12 k-points) to 2.0 min (bands at 9 k-points) on 32 vCPUs (Intel Xeon), summing to 5.6 min.", "r²SCAN+SOC single point with band energies, 4 runs (32 atoms, 24 k-points): from 73 s (bands at 99 k-points) to 3.9 min (bands at 100 k-points) on 16 vCPUs (Intel Xeon), summing to 11 min.", "BoltzTraP2, band interpolation and Boltzmann transport, 3 runs (32 atoms, 10 bands): from 14 s (391 irreducible k-points) to 22 s (556 irreducible k-points) on 4 vCPUs (AMD EPYC), summing to 52 s.", "BoltzTraP2, band interpolation and search for valleys (32 atoms, 10 bands, 164 irreducible k-points): 5 s on 4 vCPUs (AMD EPYC).", "Together these used 7.5 vCPU-hours."]}}